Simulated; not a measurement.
{"title": "Later ligand exchange, on amorphous SiO₂ with 4.1 OH per nm²: first ZrI₄ binds at O–H and loses I as HI; and in this step the grafted group loses I as HI to another O–H", "sort": "later ligand exchange", "process": "Steps of this sort occur in a precursor's half-cycle of atomic layer deposition. These molecules and this surface are one of many combinations that were calculated for comparison, and need not be a working process.", "equation": "O–H* + O–ZrI₃* → (O)₂ZrI₂* + HI", "notation": "A star marks what is bound to the surface. The atoms before a grafted atom count the surface's hydrogens that its ligands have taken, and it may be bonded to more.", "surface": "amorphous SiO₂ with 4.1 OH per nm², carrying the product of O–H* + ZrI₄ → O–ZrI₃* + HI. Its Zr atom is bonded to one O and one OH of the face's own", "molecules": ["ZrI₄, zirconium tetraiodide", "HI, hydrogen iodide"], "series": [{"series": "on several surfaces: first ZrI₄ binds at X–H and loses I as HI; and in this step the grafted group loses I as HI to another X–H", "what_changes": "the surface", "here": "amorphous SiO₂ with 4.1 OH per nm²"}, {"series": "on amorphous SiO₂ with 4.1 OH per nm²: first MI₄ binds at O–H and loses I as HI; and in this step the grafted group loses I as HI to another O–H", "what_changes": "the central atom M", "here": "Zr"}, {"series": "on amorphous SiO₂ with 4.1 OH per nm²: first ZrL₄ binds at O–H and loses L as HL; and in this step the grafted group loses L as HL to another O–H", "what_changes": "the ligand L", "here": "I"}], "method": {"slab": "The slab was cut from a glass that the learned potential PET-MAD-S 1.6 quenched from the melt, and that r²SCAN+rVV10 relaxed to zero stress. Its lower part is held, and the cut bonds there are capped with H or OH. That potential chose which silanols to condense, and annealed the top, and r²SCAN+rVV10 then chose among several forms. This is one patch of 1.5 nm² of one glass, whose sites differ from each other and from other patches'. It has strained small rings, and hollows about 5 Å deep. The first exchange was kept to silanols with another Si's within 3.2 Å, so that a second is in reach. For this record DFT relaxed all but the 34 held atoms of the slab's 104 (ZrSi₂₉H₁₁O₆₀I₃), in a periodic cell of 12.05 by 12.04 Å at 91° (1.45 nm²) that is 25 Å high. Any DFT that went into making the slab beforehand, as for its lattice constants, was done in our DFT code, another plane-wave PAW code.", "dft": "Plane-wave PAW DFT in VASP 6.6.1, with a cutoff of 500 eV, the Γ point alone, Gaussian smearing of 0.01 eV and a dipole correction. Each gas is one molecule in a box, at the same cutoff. The PAW datasets are VASP's H_GW, I, O_GW_new, Si and Zr_sv_GW, whose projectors are applied in real space on slabs. Structures were converged on r²SCAN+rVV10's own forces, to 0.03 eV/Å unless a doubt says otherwise, by our optimiser, in which a learned potential only chooses the next point. Each energy is then a single point from a fresh start, with its total moment held at a whole number. Where a closed shell on a slab had orbitals that polarise easily, or a narrow gap, a start with opposed moments was tried too, and a triplet if that won, if the gap was narrow or, in r²SCAN+rVV10, if one atom had filled and empty levels close together. A molecule with a small gap was tried at other total moments. Other methods began from r²SCAN+rVV10's moments, and on a slab kept an open shell's total. The lowest state is given, and that search can miss a lower one. The values in HSE06-D3(BJ), rev-vdW-DF2 and RPBE are such single points on r²SCAN+rVV10's structures, and not those methods' own minima or saddles. RPBE has no dispersion term, so can put a state that dispersion binds, as it does a large adsorbed molecule, far too high. Short launches in RPBE start each run, seed its spins, and print the charges of r²SCAN+rVV10's orbitals, which they then hold still. Their energies and forces, of which VASP can warn, aren't used.", "search": "Paths were searched with the potential PET-MAD (PET-MAD-S 1.6, learned from r²SCAN without spin), with D3(BJ) added. From 6 choices of reacting atoms it relaxed 199 poses with the bonds half made, tried to climb from 32 of them to saddles, and drove the bonds from 20 other starts, and found 46 paths, repeats included. The choices were of these sorts: at an OH bonded to one Si and one Zr, with that group's own hydrogen; at an OH bonded to one Si, with that group's own hydrogen. A second learned potential made 165 further searches for saddles. The path that is given began as the second potential's proposal. 5 of the lowest paths were then tried in DFT. The record gives one that runs downhill from the gas if there is one, and otherwise the lowest, preferring those without side reactions. Each saddle has a negative curvature in DFT, and was followed down on both sides. A lower path, or another reaction altogether, may exist.", "clusters": "A value “on a cluster” is the slab's in HSE06-D3(BJ), plus the named method's less HSE06-D3(BJ)'s on H5I3O2SiZr, which is cut from each structure around the reacting atoms, with H on its 4 cut bonds. A gas is its own cluster. Those runs are PySCF's, all-electron and scalar-relativistic (X2C), with density fitting and no counterpoise correction. The functionals are in x2c-TZVPPall with added diffuse functions, and the VV10 and rVV10 terms are evaluated on densities that were converged without them. CCSD(T) is on restricted Hartree–Fock orbitals in x2c-TZVPPall, with a frozen core, and without the empty natural orbitals that MP2 and HSE06 hardly fill. MP2 adds those orbitals and the step to x2c-QZVPPall with diffuse functions, without extrapolating. Whatever the cluster leaves out, such as most of a molecule's binding by dispersion, stays the hybrid's. As a test of the cut, the change from r²SCAN+rVV10 to HSE06-D3(BJ) in the barrier differs by 0.03 eV between cluster and slab, or 4% of that value. In six other cases, ωB97M-V's values on a cluster lay a mean 0.07 eV (6%) from its values on the whole slab in our DFT code, mostly binding more, and 0.19 eV (25%) for one adsorption.", "zero_point_terms": "They are harmonic, from the vibrations of 8 atoms at and around the reacting bonds, with all the others held. Each is for r²SCAN+rVV10's own states, and needn't suit a method whose value is between others. DFT's are from central differences of 0.03 Å, which soften the turning of an X–H, so that a free H₂'s or HF's reads up to about 200i cm⁻¹. "}, "known_errors": ["This sort of step missed our check against measurements. Against 4 measured apparent activation energies, of silanes with silica's OH and of water with Al–CH₃, with zero-point terms added, r²SCAN+rVV10 was off by 0.27 eV on average (31% of their mean size), and too low in 2. On the same structures the error was 0.26 eV (30%) in HSE06-D3(BJ), 0.28 eV (33%) in rev-vdW-DF2, 0.48 eV (56%) in RPBE. Of 5 differences over 0.3 eV between those cases, r²SCAN+rVV10 had the right sign in 3, and was off by 0.45 eV (55%) on average. One reference was measured in supercritical CO₂, and one is our slope through two measured rates. No barrier of a metal precursor, or on a nitride, was checked. As a rough test of energies, one molecule's ligand exchanges in r²SCAN+rVV10 released this share of a whole cycle's measured heat, which includes the film's condensation: 72% for Al₂O₃. These checks, and any counts of repeated searches, are from calculations in our DFT code, another code. On our DFT code's structures for 81 cases, VASP's barriers and energies differed from that code's by a mean 0.016 eV in r²SCAN+rVV10 (1.4% of their mean size), by 0.009 eV or less in HSE06-D3(BJ) and RPBE (under 1%), and by 0.031 eV in rev-vdW-DF2 (3%). In the 38 quickest of 64 cases that were repeated whole, r²SCAN+rVV10's values differed by a median 0.013 eV (1%). But three of those searches ended with another path or site, and had values up to fourfold, or 1.5 eV, apart.", "In 97 random steps of this kind, searched with one potential, a second search with twice the tries found a path more than 0.1 eV lower, or one with no barrier, in 16, where barriers averaged 0.9 eV. Three slower ones hadn't ended, and neither search can find a mechanism that wasn't among its routes.", "In our DFT code, a finer k-mesh moved barriers and reaction energies by under 0.01 eV on average (under 1%), and by 0.17 eV at most.", "Energies are electronic ones, extrapolated to no smearing, with no zero-point, thermal or entropy terms and no spin–orbit coupling. They hold for this slab and coverage, and the slab's size wasn't varied for this case."], "reacting_bonds": {"site_and_mechanism": "at an OH bonded to one Si and one Zr, with that group's own hydrogen", "bonds_to_form": ["H97–I104"], "bonds_to_break": ["O98–H97"], "bonds_free_to_break_or_stay": ["Zr101–I104"]}, "outcome": "One saddle was found on the path.", "values": [{"quantity": "barrier", "definition": "The energy of the saddle less that of the surface before the step.", "eV": {"r²SCAN+rVV10": 0.76, "CCSD(T) on a cluster": 0.91, "HSE06-D3(BJ)": 0.84, "rev-vdW-DF2": 0.7, "RPBE": 0.64, "ωB97M-V on a cluster": 0.94}, "agreement": "The slab's 3 methods with dispersion span 0.14 eV, or 18% of r²SCAN+rVV10's value.", "zero_point_term_to_add_eV": {"r²SCAN+rVV10": -0.17}}, {"quantity": "reverse barrier", "definition": "The energy of the saddle less that of the path's end.", "eV": {"r²SCAN+rVV10": 0.41, "CCSD(T) on a cluster": 0.56, "HSE06-D3(BJ)": 0.45, "rev-vdW-DF2": 0.42, "RPBE": 0.51, "ωB97M-V on a cluster": 0.59}, "agreement": "The slab's 3 methods with dispersion span 0.04 eV, or 10% of r²SCAN+rVV10's value.", "zero_point_term_to_add_eV": {"r²SCAN+rVV10": -0.06}}, {"quantity": "reaction energy", "definition": "The energy of the products apart less that of the surface before the step. It's negative where the step releases energy. The surface after was relaxed from this path's end, and may not be in its lowest form.", "eV": {"r²SCAN+rVV10": 0.72, "CCSD(T) on a cluster": 0.75, "HSE06-D3(BJ)": 0.84, "rev-vdW-DF2": 0.62, "RPBE": 0.02, "ωB97M-V on a cluster": 0.77}, "agreement": "The slab's 3 methods with dispersion agree on the sign, and span 0.22 eV, or 31% of r²SCAN+rVV10's value.", "zero_point_term_to_add_eV": {"r²SCAN+rVV10": -0.16}}, {"quantity": "reaction energy before anything leaves", "definition": "The energy of the path's end less that of the surface before the step.", "eV": {"r²SCAN+rVV10": 0.35, "CCSD(T) on a cluster": 0.36, "HSE06-D3(BJ)": 0.39, "rev-vdW-DF2": 0.28, "RPBE": 0.13, "ωB97M-V on a cluster": 0.35}, "agreement": "The slab's 3 methods with dispersion agree on the sign, and span 0.11 eV, or 31% of r²SCAN+rVV10's value. RPBE, without dispersion, has the same sign as r²SCAN+rVV10.", "zero_point_term_to_add_eV": {"r²SCAN+rVV10": -0.12}}, {"quantity": "desorption energy of what leaves", "definition": "The energy of the products apart less that of the path's end. It includes the surface's relaxation afterwards, and no barrier to it was searched for.", "eV": {"r²SCAN+rVV10": 0.37, "CCSD(T) on a cluster": 0.4, "HSE06-D3(BJ)": 0.45, "rev-vdW-DF2": 0.34, "RPBE": -0.1, "ωB97M-V on a cluster": 0.43}, "agreement": "The slab's 3 methods with dispersion agree on the sign, and span 0.11 eV, or 30% of r²SCAN+rVV10's value. RPBE, without dispersion, has the opposite sign to r²SCAN+rVV10.", "zero_point_term_to_add_eV": {"r²SCAN+rVV10": -0.04}}], "rate_constants": {"about": "log₁₀ of rates in s⁻¹ over one saddle at one site, by harmonic transition-state theory. Each takes its method's energies, and r²SCAN+rVV10's quantum vibrations of the atoms that the zero-point terms cover, with those under 50 cm⁻¹ raised to that. The spread is that of the methods with dispersion. It isn't the whole error, since tunnelling, other paths, anharmonic motion and the other atoms' entropy are left out. None is given where a barrier is too low for the theory, or from a molecule that the method binds by under 3kT. They haven't been checked against measurements, and aren't rates of growth or etching.", "tables": [{"of": "From the surface before the step over the saddle.", "rates": [{"celsius": 100, "log10_per_second": {"r²SCAN+rVV10": 4.7, "CCSD(T) on a cluster": 2.7, "HSE06-D3(BJ)": 3.6, "rev-vdW-DF2": 5.6, "RPBE": 6.3, "ωB97M-V on a cluster": 2.3}, "spread_in_decades": 3.3}, {"celsius": 200, "log10_per_second": {"r²SCAN+rVV10": 6.4, "CCSD(T) on a cluster": 4.8, "HSE06-D3(BJ)": 5.5, "rev-vdW-DF2": 7.1, "RPBE": 7.7, "ωB97M-V on a cluster": 4.5}, "spread_in_decades": 2.6}, {"celsius": 300, "log10_per_second": {"r²SCAN+rVV10": 7.5, "CCSD(T) on a cluster": 6.2, "HSE06-D3(BJ)": 6.8, "rev-vdW-DF2": 8.1, "RPBE": 8.6, "ωB97M-V on a cluster": 6.0}, "spread_in_decades": 2.1}, {"celsius": 400, "log10_per_second": {"r²SCAN+rVV10": 8.3, "CCSD(T) on a cluster": 7.2, "HSE06-D3(BJ)": 7.7, "rev-vdW-DF2": 8.8, "RPBE": 9.2, "ωB97M-V on a cluster": 7.0}, "spread_in_decades": 1.8}]}, {"of": "Backwards from the path's end over the saddle. The molecule can desorb instead, so this doesn't rank gases by how readily they react.", "rates": [{"celsius": 100, "log10_per_second": {"r²SCAN+rVV10": 7.3, "CCSD(T) on a cluster": 5.4, "HSE06-D3(BJ)": 6.8, "rev-vdW-DF2": 7.3, "RPBE": null, "ωB97M-V on a cluster": 4.9}, "spread_in_decades": 2.4}, {"celsius": 200, "log10_per_second": {"r²SCAN+rVV10": 8.4, "CCSD(T) on a cluster": 6.9, "HSE06-D3(BJ)": 8.0, "rev-vdW-DF2": 8.3, "RPBE": null, "ωB97M-V on a cluster": 6.5}, "spread_in_decades": 1.9}, {"celsius": 300, "log10_per_second": {"r²SCAN+rVV10": 9.0, "CCSD(T) on a cluster": 7.8, "HSE06-D3(BJ)": 8.7, "rev-vdW-DF2": 9.0, "RPBE": null, "ωB97M-V on a cluster": 7.5}, "spread_in_decades": 1.5}, {"celsius": 400, "log10_per_second": {"r²SCAN+rVV10": 9.5, "CCSD(T) on a cluster": 8.4, "HSE06-D3(BJ)": 9.2, "rev-vdW-DF2": 9.5, "RPBE": null, "ωB97M-V on a cluster": 8.2}, "spread_in_decades": 1.3}]}]}, "notes": ["A separate search over sites and conformers found no product of this equation alone that lies more than 0.05 eV below this path's.", "HSE06-D3(BJ)'s exact exchange is on VASP's coarser grid (PRECFOCK = Fast). "], "states": {"about": "All of these are r²SCAN+rVV10's, unless a key names another method. An atom's number is its place in the cell, and a bonded neighbour is any atom within about 1.3 times the sum of the covalent radii, which at a saddle can be a mere contact. Energies count from the surface before the step, with any arriving gas far away. An imaginary wavenumber is from DFT's curvature along a direction that the optimiser's model gave, so its size is roughly a lower limit. Stiff vibrations are the harmonic ones above 1300 cm⁻¹, of the atoms around the reacting bonds alone. A slab's gap and edges are those of the whole thin slab at its k-points, surface states and underside included, so they aren't the material's own. Where a molecule has no bound empty level, its LUMO is a state of its box. The dipole is the whole cell's, and is positive where its positive end is on top. Bader's charges are from VASP's smooth valence density, in basins that critic2 found, and in tests lay up to 0.23 e from those of our DFT code (about 6% of Si's, and 10% of H's). ", "in_order": [{"state": "the surface before the step", "is": "a minimum", "energy_eV": 0.0, "lengths_Å": {"H97–I104": 5.5, "O98–H97": 0.97, "Zr101–I104": 2.74}, "stiff_vibrations_per_cm": [3681], "bonded_neighbours_Å": {"H97": "O98 0.97", "O98": "H97 0.97, Si74 1.65, Zr101 2.43", "Zr101": "O96 1.90, O98 2.43, I104 2.74, I103 2.76, I102 2.76", "I104": "Zr101 2.74"}, "bader_charges_e": {"H97": 0.68, "O98": -1.49, "Zr101": 2.23, "I104": -0.53}, "gap_eV": {"r²SCAN+rVV10": 3.2, "HSE06-D3(BJ)": 3.88}, "band_edges_from_the_vacuum_eV": {"r²SCAN+rVV10": {"highest_filled": -6.85, "lowest_empty": -3.64}, "HSE06-D3(BJ)": {"highest_filled": -7.25, "lowest_empty": -3.37}}, "dipole_e_Å": -0.63}, {"state": "the path's start", "is": "a minimum", "energy_eV": 0.0, "lengths_Å": {"H97–I104": 2.8, "O98–H97": 0.97, "Zr101–I104": 2.76}}, {"state": "the saddle", "is": "a saddle", "energy_eV": 0.76, "lengths_Å": {"H97–I104": 1.76, "O98–H97": 1.4, "Zr101–I104": 3.31}, "angles_deg": {"O98–H97–I104": 153, "Zr101–I104–H97": 49}, "imaginary_wavenumber_per_cm": 459, "bonded_neighbours_Å": {"H97": "I104 1.76", "O98": "Si74 1.63, Zr101 2.05", "Zr101": "O96 1.90, O98 2.05, I103 2.73, I102 2.74, I104 3.31", "I104": "H97 1.76, Zr101 3.31"}, "bader_charges_e": {"H97": 0.27, "O98": -1.44, "Zr101": 2.32, "I104": -0.29}, "gap_eV": {"r²SCAN+rVV10": 3.29, "HSE06-D3(BJ)": 3.99}, "dipole_e_Å": -0.6}, {"state": "the path's end", "is": "a minimum", "energy_eV": 0.35, "lengths_Å": {"H97–I104": 1.62, "O98–H97": 3.58, "Zr101–I104": 4.23}, "stiff_vibrations_per_cm": [2300], "bonded_neighbours_Å": {"H97": "I104 1.62", "O98": "Si74 1.61, Zr101 1.93", "Zr101": "O96 1.91, O98 1.93, I103 2.73, I102 2.74", "I104": "H97 1.62"}, "bader_charges_e": {"H97": -0.05, "O98": -1.43, "Zr101": 2.35, "I104": 0.09}, "gap_eV": {"r²SCAN+rVV10": 4.02, "HSE06-D3(BJ)": 4.69}, "dipole_e_Å": -0.43}, {"state": "the surface after the step", "is": "a minimum", "bonded_neighbours_Å": {"O98": "Si74 1.61, Zr101 1.93", "Zr101": "O96 1.91, O98 1.93, I103 2.72, I102 2.74"}, "bader_charges_e": {"O98": -1.43, "Zr101": 2.34}, "gap_eV": {"r²SCAN+rVV10": 4.15, "HSE06-D3(BJ)": 4.82}, "band_edges_from_the_vacuum_eV": {"r²SCAN+rVV10": {"highest_filled": -7.28, "lowest_empty": -3.12}, "HSE06-D3(BJ)": {"highest_filled": -7.71, "lowest_empty": -2.89}}, "dipole_e_Å": -0.52}, {"state": "the leaving gas", "is": "a molecule of HI", "lengths_Å": {"H97–I104": 1.61}, "stiff_vibrations_per_cm": [2340], "bonded_neighbours_Å": {"H97": "I104 1.61", "I104": "H97 1.61"}, "bader_charges_e": {"H97": -0.04, "I104": 0.04}, "homo_lumo_gap_eV": {"r²SCAN+rVV10": 5.61, "HSE06-D3(BJ)": 6.2}}]}, "structures": {"about": "Positions in Å of the reacting groups and the atoms that hold them, with the vacuum along +z. The slab is periodic in its plane, so two bonded atoms may be printed a cell apart. The minima and saddles are r²SCAN+rVV10's.", "the path's start": "Si74 7.37 1.90 14.81; O96 7.33 5.66 15.58; H97 7.41 2.55 16.98; O98 7.20 2.92 16.10; Zr101 5.88 4.91 16.56; I102 3.87 3.64 15.16; I103 4.57 7.25 17.07; I104 6.46 4.07 19.13", "the saddle": "Si74 7.36 1.90 14.81; O96 7.36 6.05 15.72; H97 8.37 3.02 16.98; O98 7.28 2.87 16.11; Zr101 6.47 4.67 16.67; I102 4.13 4.40 15.26; I103 5.57 5.48 19.11; I104 9.31 3.89 18.19", "the path's end": "Si74 7.36 1.92 14.82; O96 7.34 5.97 15.72; H97 9.39 2.87 18.93; O98 7.22 2.90 16.09; Zr101 6.39 4.57 16.60; I102 3.88 4.48 15.50; I103 6.28 4.89 19.30; I104 10.32 3.70 17.89"}, "run_times": ["search for the lowest product with the learned potential PET-MAD and D3(BJ), 2 runs (104 to 106 atoms): 404 to 508 s each on 16 vCPUs (AMD EPYC, Intel Xeon).", "first guesses at the step's saddles with the learned potential PET-MAD and D3(BJ), 2 runs (104 to 106 atoms): 286 to 609 s each on 16 vCPUs (Intel Xeon).", "relaxations with a learned potential, and not DFT, 2 runs (102 to 104 atoms): 9 to 54 s each on one shared H100.", "checks of the proposed structures with the learned potential PET-MAD and D3(BJ), 3 runs (104 to 106 atoms): 51 to 102 s each on 8 vCPUs (AMD EPYC, Intel Xeon).", "search for the step's paths with the learned potential PET-MAD and D3(BJ) (104 atoms): 4,097 s on 16 vCPUs (AMD EPYC).", "searches for saddles and their ends with a learned potential, and not DFT, 3 runs (104 atoms): 35 to 111 s each on one shared H100.", "single points of a molecule or a capped cluster in HSE06-D3(BJ), ωB97M-V, r²SCAN+rVV10, in a triple-zeta basis, in PySCF, 5 runs (2 to 12 atoms): 13 to 260 s each on 8 vCPUs (Intel Xeon).", "CCSD(T) of a molecule or a capped cluster in a triple-zeta basis, with MP2 in a quadruple-zeta one, in PySCF, 4 runs (10 to 12 atoms): 933 to 2,187 s each on 16 vCPUs (AMD EPYC, Intel Xeon).", "CCSD(T) of a molecule or a capped cluster in a triple-zeta basis, with MP2 in a quadruple-zeta one, in PySCF (2 atoms): 12 s on 8 vCPUs (Intel Xeon)."]}